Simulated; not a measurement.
{"fragment": "OOH", "formula": "HO2", "covered_by": "acac*, 4 in the cell, or 2.3 a nm²", "abbreviations": {"acac": "acetylacetonate, C5H7O2"}, "face": "Mo(110)", "about": "Part of a network of reactions for the thermal atomic layer deposition of Mo on itself. The slab was cut from the crystal at rev-vdW-DF2's lattice (a = 3.149 Å), and is 6.7 Å thick, with its lowest 50% of atoms held. In rev-vdW-DF2's tests of this slab with Cl, CO and an adatom, a finer k-mesh than the energies' moved an energy of adsorption by up to 0.03 eV (1.5%), a wider cell (where the site was the same) by 0.02 eV (0.8%), and more held layers by 0.02 eV (0.9%), where the percentages are of those energies' mean size. ", "method": "Plane-wave PAW DFT in our DFT code. rev-vdW-DF2 made the structures and vibrations, from starts that learned potentials proposed, and r²SCAN+rVV10, optB88-vdW and RPBE are single points on those structures. optB88-vdW is close kin to rev-vdW-DF2, so their agreement shows little. RPBE has no dispersion, so it binds large fragments too weakly, to the slab and to each other. A star marks what is adsorbed. Energies are electronic, with no zero-point energy unless they say so. PET-MAD ran with D3 dispersion. The slab is Mo100, with its lowest 50 atoms held, in a cell of 1.75 nm² by 25 Å, with a dipole correction. Its k-mesh is 2×2 shifted for structures and 3×3 for energies, which are extrapolated from a Gaussian smearing of 0.2 eV. Each energy had a search for lower electronic states. rev-vdW-DF2's also tested for a magnet, and the other methods have spin only where it found one. In a bond or a structure the slab's atoms are marked (s) and the layer's (l), and z is from the slab's highest atom under the layer alone. Atoms count as bonded within 1.22 times the sum of their covalent radii plus 0.1 Å, and hollows of different stacking aren't told apart. The layer's copies are spectators, and whatever the equation names is added to them. Every structure has that same count, which stay whole on the slab but are arranged anew, and its energy is taken against the layer alone, as its own search arranged it, which needn't be the lowest way. What is added can squeeze the spectators into the rest of a small cell, which can cost more than on a wide face at this coverage. Only a metal atom that is added, bare or in a complex, may bond to spectators, and not if one of its ligands is their like. Any other bond to one counts as another species, and so as another step. Whether such a layer would form, or last at a process's temperature, isn't tested here.", "the_layer_alone_in_rev-vdW-DF2": {"copies_by_their_bonds": {"C to 1 Mo (×2); C to 2 Mo; O to 2 Mo (×2)": 3, "C to 2 Mo (×3); O to 2 Mo; O to 3 Mo": 1}}, "known_errors": ["Against 9 binding energies of H, O and small molecules on Ru, Rh and Ir, derived from measurements, the mean absolute error was 0.33 eV (29% of the mean size) in rev-vdW-DF2, 0.49 (43%) in r²SCAN+rVV10, 0.33 (29%) in optB88-vdW and 0.29 (25%) in RPBE. In rev-vdW-DF2, all of them were too strong. RPBE's error is mostly that of NH₃ and two alkanes, which it binds too weakly or not at all. In rev-vdW-DF2, 7 differences between them of over 0.2 eV (0.61 on average) were 25% off, and 100% had the right sign. So rev-vdW-DF2 missed our pass mark (0.2 eV and 25%, with differences under 50% off and 85% right in sign). Trends between faces are barely tested. No measured case had a halogen, a precursor or a large ligand, or was on Mo or a compound.", "That check is of clean faces. Among spectators only two values were checked, water's binding among O on Ru and CO's barrier to burning among O on Rh (with 0.44 of a layer, against the measured 0.5), and the mean absolute error was 0.18 eV (20% of the mean size) in rev-vdW-DF2, 0.33 (37%) in r²SCAN+rVV10, 0.18 (21%) in optB88-vdW and 0.27 (30%) in RPBE. These are too few for a pass.", "A lower arrangement may exist. A fragment that is no step's reactant has seldom had such a start.", "Of 161 random states and tops on covered faces, a search twice as long from another seed found one lower by over 0.1 eV for 29 (18%), by 1.12 eV at most, and only a higher one for 25. It found one for 1 of the 2 that had none.", "In 14 random cases with no spin in the narrower cells, VASP's r²SCAN+rVV10 gave the saddles' heights over their two ends within 0.008 eV of this program's on average (1.0% of their mean size), and 0.04 eV at worst."], "search": "The learned potential PET-MAD relaxed 56 starts, and then 32 changes to the lowest. Some were set aside, as it broke up (49 starts); a spectator broke up (5 starts). Another learned potential relaxed the lowest again. DFT relaxed 1 of the proposed structures.", "outcome": "No minimum was found in which it and the layer both stay whole, with no bond between them that would count as another species. In rev-vdW-DF2 the lowest of the starts that broke gave H* + 2 O*, and didn't leave the layer and the slab as they were.", "run_times": ["a search for a fragment's layers with the learned potential PET-MAD (212 atoms): 4,289 s on 16 vCPUs (AMD EPYC).", "anneals by molecular dynamics, and relaxations with a learned potential, and not DFT (156 atoms): 136 s on one shared H100.", "relaxations with a learned potential, and not DFT, 2 runs (156 to 159 atoms): 3 to 5 s each on one shared H100.", "rev-vdW-DF2 relaxation of a slab in our DFT code, 5 runs (156 to 159 atoms): 498 to 1,583 s each on 16 vCPUs (AMD EPYC, Intel Xeon).", "a run of our DFT code that needed more memory, 2 runs (156 atoms): 304 to 345 s each on 16 vCPUs (AMD EPYC).", "rev-vdW-DF2 single point on a slab in our DFT code, with a search for lower electronic states, 2 runs (156 atoms): 426 to 485 s each on 32 vCPUs (AMD EPYC).", "a search for a fragment's poses with the learned potential PET-MAD (103 atoms): 160 s on 16 vCPUs (AMD EPYC).", "a search for a fragment's poses among spectators with the learned potential PET-MAD (159 atoms): 1,000 s on 16 vCPUs (Intel Xeon).", "r²SCAN+rVV10 single point on a slab in our DFT code, with a search for lower electronic states (156 atoms): 420 s on 16 vCPUs (AMD EPYC).", "optB88-vdW single point on a slab in our DFT code, with a search for lower electronic states (156 atoms): 179 s on 16 vCPUs (AMD EPYC).", "RPBE single point on a slab in our DFT code, with a search for lower electronic states (156 atoms): 149 s on 16 vCPUs (AMD EPYC).", "rev-vdW-DF2 single point on a slab in our DFT code, with a search for lower electronic states (156 atoms): 78 s on 16 vCPUs (AMD EPYC)."]}